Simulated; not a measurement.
{"formula": "Sr2BiAlO6", "space_group": "I4/m", "property": "Bader charges", "method": {"name": "r²SCAN, with Bader's analysis of the density", "program": "our DFT code", "known_error": "In our tests on over 100 crystals, our DFT code's and VASP's mean charges of an element differed by 0.01 e in the median, and by about 0.3 e at most, in perchlorates, where our DFT code's match a calculation with all the electrons."}, "notes": ["A Bader charge is not an oxidation state: in a salt it's usually smaller, and in an alloy it also counts how the atoms share the space.", "Our own script averages the atoms' charges, and gives any maximum of the density on a bond between two like atoms of a non-metal or metalloid to those atoms.", "The values leave out spin–orbit coupling.", "The remaining notes are on the crystal's structure and ground state.", "The gap in r²SCAN is typically 20 to 30% too narrow, by our tests."], "structure": {"cell": {"a": 5.571, "c": 8.066}, "sites": [["Sr", "4d", 0, 0.5, 0.25], ["Bi", "2a", 0, 0, 0], ["Al", "2b", 0, 0, 0.5], ["O", "4e", 0, 0, 0.259], ["O", "8h", 0.2181, 0.3038, 0]], "relaxed_in": "r²SCAN", "starting_structure": "a calculated one from the Alexandria database"}, "values": {"mean_charges_e": {"Sr": 1.62, "Bi": 2.63, "Al": 2.6, "O": -1.41}, "mean_basin_volumes_Å3": {"Sr": 15.7, "Bi": 11.6, "Al": 3.3, "O": 13.1}}, "ground_state": {"method": "r²SCAN", "program": "our DFT code", "energy_above_hull_meV_per_atom": 23, "magnetic_order": "none"}, "run_times": {"this_property": ["Our DFT code, r²SCAN single point with Bader charges (10 atoms, 300 k-points): 12 s on 4 vCPUs (AMD EPYC)."]}}